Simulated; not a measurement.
{"property": "core-level binding energies and their shifts (XPS)", "surface": "bare InP(110)", "species": "iPrOH (isopropanol), adsorbed whole. Its O is bonded to 1 In of the surface.", "structure_from": "r²SCAN+rVV10 in our DFT code relaxed it, after a search with a learned potential. It's the lowest structure found in which the adsorbate stays whole, and its reactions, which may lead lower, weren't searched for. In that functional it lies at -1.15 eV from the clean slab and the free adsorbate.", "series": ["Core levels after adsorption of water and the alcohols, ROH, on bare InP(110), changing the group R", "Core levels after adsorption of iPrOH on the bare (110) faces of zinc-blende semiconductors, changing the compound"], "slab": "The slab was cut from the bulk crystal, with 5 atomic layers and a bare, relaxed back. The lowest 2 are held. Here its cell has 30 In, 30 P, 3 C, O and 8 H in all, on 1.47 nm², which makes 0.68 of the added species per nm².", "definition": "A binding energy is the energy that takes one electron out of that atom's core shell, with the other electrons relaxed and the nuclei held, as in the main line of an X-ray photoelectron spectrum (XPS). It counts from the clean face's vacuum level, with the substrate's own lines held where they are on the clean face, as spectra are aligned in practice. A measured spectrum counts from the sample's Fermi level, and so lies several eV lower, so it's the distances between the lines here, the substrate's included, that compare with one. A shift is this line less the other, so that a positive one is a higher binding energy. Its initial-state part is the change in the depth of the shell's Kohn–Sham level without a hole, and its final-state part is the rest, which is negative where the hole is better screened. Satellites, multiplets and vibrations are left out.", "method": "Plane-wave PAW DFT in VASP 6.6.1, in r²SCAN, HSE06 and PBEsol, all on that one structure, with a cutoff of 450 eV, real-space projectors, Gaussian smearing of 0.05 eV, a shifted 2×2 mesh, and the Coulomb kernel cut off across the vacuum. The PAW files are In_d, P_GW, C, O and H. Each energy is the difference of two self-consistent total energies, with and without the hole (ΔSCF). The hole is spherical and has no spin, and the rest of the core is frozen. The runs have no spin. The electron leaves the slab. Our own classical correction turns the thin slab, with a hole in every cell, into a thick solid with one hole. It treats the hole as a charge in a layered dielectric (after Komsa and Pasquarello, Phys. Rev. Lett. 110, 095505, 2013), whose permittivity is the slab's own answer to a field in r²SCAN. With a hole the bands' fillings are held, with few or no empty bands, so VASP's warnings of too few bands and of their order are expected. The energy is minimised until a step gains under 3 meV, or for at most 16 steps (twice, if those still gain over 30), in PBEsol from the ground state's orbitals, and then in each other functional from the last one's. That aims at the state which grows out of the ground state, though where the hole pulls an empty level down, electrons can drift into it. HSE06 took one point of that mesh, plus r²SCAN's change from there to the whole mesh. Charges are Bader's, from critic2, and count the hole's own. They're only a rough guide to a shift, since a hole makes its atom's basin swell, and the border between two atoms of one element moves easily. So a species' gain of Bader electrons overstates what the hole draws from the slab, most of all where its atom is bonded to the surface. A bond here is a distance within about 0.4 Å of the sum of two covalent radii.", "scale": "The calculation gives only differences, so each functional is made to match one measured line of each element, which no shift depends on: O 1s at 539.9 eV in H2O gas (as given by Ozaki et al., 2016); C 1s at 290.84 eV in CH4 gas (as given by Wang and Chong, 2025); In 3d5/2 at 443.9 eV from the Fermi level in indium (as given by the X-Ray Data Booklet), with HSE06 made to match r²SCAN on InMe3 gas instead; P 2p3/2 at 137.04 eV in PH3 gas (our estimate from the 136.87 eV of Perry et al., 1974, on a later calibration). ", "known_errors": "Our lab check was on bare and ended faces of Si, Ge, diamond and SiC, small organic molecules on Si and Ge, and bare III–V faces. r²SCAN missed 31 measured shifts between two lines of one element in one sample by 0.12 eV on average, or 25% of their mean size (HSE06 by 0.12 eV and PBEsol by 0.14 eV), and by 0.6 at most, and had the right sign in 24 of the 25 of 0.2 eV or more. It missed 6 distances between lines of unlike elements by 0.17 eV on average, or 0.06% (HSE06 by 0.16 eV and PBEsol by 0.24 eV), and by 0.3 at most. In a change of those from one species or surface to another it missed by 0.23 eV, or 25% of the changes' mean size. That met our own marks. It had no case like this one, with such a species on this sort of substrate, so these values' errors may be larger. The scale of In is set in a metallic crystal, and carries over to other materials less well. On such scales r²SCAN's binding energies of gases were off from measurements by -0.1 to +0.1 eV for Sn, -1.2 to -0.3 eV for Ti, -1.1 to -0.3 eV for Cr, +0.3 to +0.4 eV for Fe and +0.2 to +0.9 eV for Co (at most 0.3%), and no other element was tested. A distance between such a line and another element's has that error too, and shifts between like compounds should be surer. On the molecules by which we chose the PAW files, r²SCAN's shifts differed on average from those of all-electron PySCF, whose whole core relaxes, by 0.03 eV for O (2%; 8 molecules; 0.05 eV in the final-state part alone), 0.05 eV for C (1%; 10 molecules; 0.03 eV in the final-state part alone), 0.04 eV for In (2%; 3 molecules; 0.08 eV in the final-state part alone) and 0.25 eV for P (7%; 6 molecules; 0.10 eV in the final-state part alone). In tests on a few insulators and semiconductors, a line moved by 0.03 eV on average and 0.16 at most with the holes twice as far apart, at the same coverage (21 holes, in PBEsol); by 0.03 eV on average and 0.10 at most with a thicker slab (9 holes, in PBEsol); by 0.01 eV on average and 0.08 at most with a finer k-mesh (15 holes, in PBEsol); by 0.03 eV on average and 0.13 at most with a cutoff of 600 eV and exact projectors (9 holes, in r²SCAN). Between our thin slabs of one compound, the distance of the substrate's own lines from each other varies by up to about 0.4 eV (0.7 in SrTiO₃). No shift of a surface species from a free molecule was checked against measurements, and such a one also has the error of the face's vacuum level. The lines are for this coverage, and include the field of the species in the other cells. In three PBEsol tests outside metals, a quarter of the coverage moved a line by 0.14 to 0.37 eV, or 14 to 27% of the species' change to the vacuum level. A line also depends on its structure: bonds 0.02 Å shorter moved one molecule's Hf 4f by 0.22 eV.", "substrate": {"about": "Its own lines are of a hole on one atom near the clean slab's middle, which is only 4 Å under its outermost atoms, moved by their initial-state shifts to the mean of that element's atoms there.", "binding_energy_eV": {"In 3d5/2": {"r²SCAN": 449.21, "HSE06": 449.18, "PBEsol": 449.12}, "P 2p3/2": {"r²SCAN": 133.32, "HSE06": 133.34, "PBEsol": 133.51}}, "electronic_permittivity_in_the_slab's_middle_in_r²SCAN": 9.9, "change_of_the_vacuum_level_from_the_clean_face's_in_r²SCAN_eV": -0.56}, "lines": [{"line": "O 1s", "atom": "O1", "which_is": "O in iPrOH, bonded to H and C, and to In of the surface", "atoms_like_it_with_itself": 1, "bond_lengths_ang": {"H": [0.98], "C": [1.46], "surface In": [2.31]}, "height_over_the_clean_face's_outermost_heavy_atom_ang": 1.0, "binding_energy_eV": {"r²SCAN": 537.84, "HSE06": 537.82, "PBEsol": 537.81}, "shifts": [{"from": "free iPrOH's O bonded to H and C", "eV": {"r²SCAN": -0.66, "HSE06": -0.67, "PBEsol": -0.76}, "initial-state_part_in_r²SCAN_eV": 1.88, "final-state_part_in_r²SCAN_eV": -2.54}], "in_r²SCAN": {"bader_charge_without_and_with_the_hole_e": [-1.21, -0.77], "species'_gain_of_bader_electrons_with_the_hole": 0.24, "correction_for_the_hole's_images_already_included_eV": 2.28}}, {"line": "C 1s", "atom": "C2", "which_is": "C in iPrOH, bonded to H, O and 2 C", "atoms_like_it_with_itself": 1, "bond_lengths_ang": {"H": [1.1], "O": [1.46], "C": [1.51, 1.51]}, "height_over_the_clean_face's_outermost_heavy_atom_ang": 2.5, "binding_energy_eV": {"r²SCAN": 291.83, "HSE06": 291.88, "PBEsol": 291.79}, "shifts": [{"from": "free iPrOH's C bonded to H, O and 2 C", "eV": {"r²SCAN": -0.42, "HSE06": -0.42, "PBEsol": -0.51}, "initial-state_part_in_r²SCAN_eV": 1.17, "final-state_part_in_r²SCAN_eV": -1.59}], "in_r²SCAN": {"bader_charge_without_and_with_the_hole_e": [0.47, -0.61], "species'_gain_of_bader_electrons_with_the_hole": 0.15, "correction_for_the_hole's_images_already_included_eV": 2.5}}, {"line": "C 1s", "atom": "C3", "which_is": "C in iPrOH, bonded to 3 H and C", "atoms_like_it_with_itself": 2, "bond_lengths_ang": {"H": [1.09, 1.09, 1.09], "C": [1.51]}, "height_over_the_clean_face's_outermost_heavy_atom_ang": 2.8, "binding_energy_eV": {"r²SCAN": 290.0, "HSE06": 290.0, "PBEsol": 289.94}, "shifts": [{"from": "free iPrOH's C bonded to 3 H and C (the one at 290.73 eV in r²SCAN, 1.52 Å from its heavy neighbour)", "eV": {"HSE06": -0.75, "PBEsol": -0.83}, "initial-state_part_in_r²SCAN_eV": 0.77, "final-state_part_in_r²SCAN_eV": -1.51}], "in_r²SCAN": {"bader_charge_without_and_with_the_hole_e": [-0.03, -1.14], "species'_gain_of_bader_electrons_with_the_hole": 0.12, "range_of_the_like_atoms'_initial-state_shifts_from_this_one_eV": [0.0, 0.05], "correction_for_the_hole's_images_already_included_eV": 2.57}}, {"line": "In 3d5/2", "atom": "In4", "which_is": "surface In bonded to 3 P, and to O of the species", "atoms_like_it_with_itself": 1, "bond_lengths_ang": {"P": [2.53, 2.54, 2.54], "species O": [2.31]}, "height_over_the_clean_face's_outermost_heavy_atom_ang": -0.5, "binding_energy_eV": {"r²SCAN": 449.34, "HSE06": 449.31, "PBEsol": 449.23}, "shifts": [{"from": "the substrate's own line", "eV": {"r²SCAN": 0.13, "HSE06": 0.13, "PBEsol": 0.11}, "initial-state_part_in_r²SCAN_eV": -0.14, "final-state_part_in_r²SCAN_eV": 0.27}], "in_r²SCAN": {"bader_charge_without_and_with_the_hole_e": [1.02, 1.2], "correction_for_the_hole's_images_already_included_eV": 2.02}}], "agreement_of_the_functionals": {"shifts_whose_sign_they_agree_on": 4, "shifts_whose_sign_they_disagree_on": 0, "their_mean_span": "0.08 eV, or 16% of the shifts' mean size"}, "clean_face's_top_atoms'_binding_energies_in_r²SCAN_eV": ["In bonded to 3 P, 0.7 Å deep: 449.51"], "structure": {"about": "In Å, with z along the outward normal. The atoms with lines are numbered, and the rest of the species and the slab's nearest atoms follow.", "cell_ang": [[12.486, 0.0, 0.0], [0.0, 11.772, 0.0], [0.0, 0.0, 23.0]], "atoms": ["O1 0.00 0.00 0.00", "C2 0.19 0.05 1.45", "C3 1.65 0.26 1.77", "In4 -0.30 1.70 -1.53", "C -0.70 1.15 1.96", "H -0.38 2.12 1.57", "H -1.74 0.99 1.68", "H -0.64 1.20 3.05", "H -0.15 -0.92 1.83", "H 2.27 -0.52 1.32", "H 1.99 1.23 1.41", "H 1.80 0.23 2.85", "H 0.52 -0.76 -0.35", "P 1.70 -2.78 -1.10", "P 1.75 3.12 -1.06", "P -0.34 -0.01 -3.39", "P -2.39 3.06 -1.03", "In 1.72 -1.50 -3.34"]}, "run_times": ["the ground state of a slab in VASP, in PBEsol and then r²SCAN, with its answer to a field (72 atoms): 672 s on 16 vCPUs (AMD EPYC).", "the ground state of a slab in VASP, in PBEsol and then r²SCAN and then HSE06 (72 atoms): 883 s on 16 vCPUs (AMD EPYC).", "a core hole of a slab in VASP, in PBEsol and then r²SCAN, 4 runs (72 atoms): 334 to 594 s each on 16 vCPUs (AMD EPYC, Intel Xeon).", "a core hole of a slab in VASP, in PBEsol and then r²SCAN and then HSE06, 4 runs (72 atoms): 1,244 to 1,525 s each on 16 vCPUs (AMD EPYC)."]}